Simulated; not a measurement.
{"molecule": "GaH2Cl", "what": "The cross section and rate for the ionisation of chlorodihydridogallium by electrons, with its polarisability, in the gas", "formula": "H2ClGa", "about": "Each species is calculated as one molecule in vacuum, in its lowest form found. Molecules are chosen to fill series, and some have never been made.", "series": ["The ions of MH2Cl, in the gas", "The ions of GaClX2, in the gas", "The ions of GaH2X, in the gas", "The ions of GaHₙCl, in the gas", "The ions of GaH₃₋ₙClₙ, in the gas"], "method": {"structure": "The lowest form found of the neutral, a singlet, from starts that the learned potential OrbMol-v2 proposed. It was relaxed in ωB97X-D3(BJ), in PySCF.", "cross_section": "The binary-encounter-Bethe (BEB) model of Kim and Rudd (Phys. Rev. A 50, 3954), a formula with no fitted constant, on the binding and kinetic energies of Hartree–Fock orbitals from PySCF 2.15.1. Those are in def2-TZVP. The level with the largest share (96%) of the orbital that ωB97X-D3(BJ)'s ion lacks is moved to ωB97M-V's vertical ionisation energy, as is any that lies above that, and the others keep Hartree–Fock's energies, which are often too deep. The rates depend strongly on those levels, so they're rougher than the peak. It's the total over all the ions that a collision gives, but leaves out excitation followed by autoionisation. Orbitals of like energies are listed together. Atoms beyond Ne have that basis uncontracted, and SBKJC core potentials, after Huo and Kim (Chem. Phys. Lett. 319, 576). Ionisation from those cores is left out.", "on_G₀W₀'s_levels": "The same sum, on ωB97X-D3(BJ)'s orbitals in that basis, with their binding energies from PySCF's G₀W₀ (density-fitted, by analytic continuation), and with no level moved. Each estimates a band of the photoelectron spectrum, without spin–orbit coupling, though beyond about 20 eV a real band often breaks up into satellites. Levels that DFT puts deeper than 40 eV only keep DFT's energies, and are marked so. A level's make-up is Löwdin's, in the free atoms' orbitals.", "dipole_and_polarisability": "ωB97M-V without its VV10 term, in PySCF, with all electrons in x2c-TZVPPall and diffuse functions. The polarisability is the electronic part alone, from the dipole in small static fields."}, "checks_against_measurements": ["On 13 measured peak cross sections of main-group molecules (etchants, CO2 and halides of Si, Ga, Ge and Sn), BEB on Hartree–Fock's levels is off by a mean of 1.54 Å² (20.6%), and it misses the limits that were set beforehand (20% in values, 50% in their differences, and 85% of those with the right sign). Its mean signed error is -9.8%, and its largest is 3.71 Å². Its differences between related molecules are 38% off, and 10 of the 11 that are clearly not zero have the right sign. On those 13, BEB on G₀W₀'s levels is off by 22.7%, and misses the limits too. On 7 more (alcohols, oxides of nitrogen and C2H2), which are too few to judge, the two are off by 12.5% and 20.6%, or 16.1% and 19.5% with a rough value for SiMe4.", "The rates, and the cross sections away from the peak, aren't checked.", "On 240 measured photoelectron bands up to 20 eV, of 50 small closed-shell molecules with no metal (matched in order), G₀W₀ is off by a mean of 0.24 eV (1.6%) and at most 1.0 eV, which passes the limit of 3% that was set beforehand. On 58 measured first bands of closed shells, many with heavy atoms, G₀W₀ is off by a mean of 0.15 eV (1.3%) and at most 0.5 eV, which passes the limit of 3% that was set beforehand. Radicals' aren't checked.", "On 16 measured polarisabilities (of hydrides, halides, three metallocenes and OsO4), ωB97M-V is off by a mean of 0.31 Å³ (3.6%), which passes the limit of 6% that was set beforehand, as do its trends. It had no case like this one, so this counts as unchecked."], "vertical_ionisation_energy_eV": {"ωB97M-V": 11.0, "PBE0-D3(BJ)": 10.76, "r²SCAN-D4": 10.63, "B2GP-PLYP-D3(BJ)": 11.04, "CCSD(T)": 11.1}, "Hartree–Fock_orbitals_[binding_eV,kinetic_eV,electrons]": [[11.6, 25.5, 2, "moved to the ionisation energy"], [12.4, 23.0, 2], [13.0, 26.8, 2], [13.2, 19.2, 2], [16.8, 19.2, 2], [28.8, 31.4, 2], [32.9, 347.9, 10], [124.1, 166.8, 6], [180.1, 88.6, 2]], "BEB_cross_section_Å²": {"12 eV": 0.118, "15 eV": 1.03, "20 eV": 2.79, "30 eV": 5.0, "50 eV": 6.66, "70 eV": 6.94, "100 eV": 6.68, "200 eV": 5.3, "500 eV": 3.23, "1000 eV": 2.03}, "its_peak": {"eV": 70, "Å²": 6.94}, "BEB_rate_coefficient_for_Maxwellian_electrons_m³_per_s": {"kT = 2 eV": {"value": 1.3e-16, "with_the_methods'_highest_and_lowest_ionisation_energies": [1.3e-16, 1.5e-16]}, "kT = 3 eV": {"value": 1.3e-15, "with_the_methods'_highest_and_lowest_ionisation_energies": [1.3e-15, 1.4e-15]}, "kT = 5 eV": {"value": 9.4e-15, "with_the_methods'_highest_and_lowest_ionisation_energies": [9.3e-15, 9.8e-15]}, "kT = 10 eV": {"value": 5e-14, "with_the_methods'_highest_and_lowest_ionisation_energies": [4.9e-14, 5.1e-14]}}, "on_G₀W₀'s_levels": {"G₀W₀_levels_[binding_eV,kinetic_eV,electrons,make-up]": [[11.2, 27.7, 2, "62% Cl 3p, 30% H 1s"], [11.9, 23.7, 2, "93% Cl 3p"], [12.5, 29.0, 2, "64% Cl 3p"], [12.7, 19.7, 2, "35% Cl 3p, 34% H 1s"], [16.1, 20.9, 2, "44% Ga 4s, 30% H 1s"], [24.6, 113.0, 2, "62% Cl 3s, 26% Ga 3d"], [27.3, 349.5, 8, "99% Ga 3d"], [27.4, 266.4, 2, "76% Ga 3d, 20% Cl 3s"], [106.2, 165.7, 6, "100% Ga 3p", "DFT's"], [157.0, 87.9, 2, "99% Ga 3s", "DFT's"]], "BEB_cross_section_Å²": {"12 eV": 0.0998, "15 eV": 1.17, "20 eV": 3.01, "30 eV": 5.3, "50 eV": 7.01, "70 eV": 7.29, "100 eV": 7.03, "200 eV": 5.65, "500 eV": 3.49, "1000 eV": 2.2}, "its_peak": {"eV": 70, "Å²": 7.29}, "BEB_rate_coefficient_for_Maxwellian_electrons_m³_per_s": {"kT = 2 eV": 1.5e-16, "kT = 3 eV": 1.4e-15, "kT = 5 eV": 1e-14, "kT = 10 eV": 5.3e-14}, "agreement": "Its first level, at 11.17 eV, is 2% above ωB97M-V's vertical ionisation energy. Its peak is 5% above that on Hartree–Fock's levels, and its rate at kT = 3 eV is 10% above theirs."}, "in_ωB97M-V": {"dipole_moment_D": 2.03, "mean_polarisability_Å³": 6.57}, "atoms_in_ωB97X-D3(BJ)_Å": "Ga 0.000 0.000 0.000; H 0.365 -1.042 -1.090; H -0.082 1.546 -0.107; Cl -0.460 -0.814 1.931", "run_times": ["ωB97X-D3(BJ) relaxations of a neutral species, with its vibrations, and its single points in four functionals and with spin–orbit coupling, and its ions at that structure, its Hartree–Fock orbitals and its dipole in small fields, in PySCF (4 atoms): 96 s on 4 vCPUs (AMD EPYC).", "ωB97X-D3(BJ) single points of a neutral and its cation, with the neutral's Hartree–Fock orbitals and G0W0 levels, in PySCF (4 atoms): 25 s on 4 vCPUs (AMD EPYC)."]}